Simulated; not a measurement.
{"formula": "ScSeBr", "space_group": "Pmmn", "property": "refractive index and optical absorption", "method": {"name": "r²SCAN+rVV10 by independent particles, moved to HSE06's gap, without excitons, local fields, phonons or spin–orbit coupling", "program": "dft", "known_error": "In our tests on 54 crystals with direct gaps over 1.2 eV, it missed the refractive index measured below the gap by 3% on average, while Abbe numbers were about a quarter too high, and absorption near the edge was often only half the measured."}, "notes": ["Local fields would lower the index and the absorption most for light polarised perpendicular to its layers. In our tests on four layered semiconductors, that index less the one within the layers was 0.2 to 0.6 too high, so a large birefringence may be half the real one, and a small one many times too small or of the wrong sign.", "The onsets share the error of HSE06's gap. In our tests on 150 semiconductors to which it gave 1 to 4 eV, HSE06 missed the measured gap by 0.3 eV on average, and was up to about 1 eV too narrow in ionic ones.", "The remaining notes are on the crystal's structure and ground state.", "The gap in r²SCAN+rVV10 is typically 20 to 30% too narrow, by our tests."], "caution": "Some of these results are doubtful; see the notes after them.", "structure": {"origin_choice": 2, "cell": {"a": 3.82, "b": 5.36, "c": 7.816}, "sites": [["Sc", "2a", 0.25, 0.25, 0.1339], ["Se", "2b", 0.25, 0.75, 0.1093], ["Br", "2b", 0.25, 0.75, 0.6301]], "relaxed_in": "r²SCAN+rVV10", "starting_structure": "a calculated one, made by putting other elements into a structure from the Materials Project or the Crystallography Open Database and relaxing it with the learned potential PET-OMat"}, "values": {"refractive_index_at_long_wavelengths": 2.41, "electronic_permittivity": 5.81, "refractive_index_at_589_nm": 2.62, "refractive_index_at_589_nm_by_polarisation": {"along a": 2.62, "along b": 2.81, "along c": 2.41}, "birefringence_at_long_wavelengths": 0.255, "birefringence_at_589_nm": 0.404, "abbe_number": null, "onset_of_direct_absorption_at_1_per_μm_eV": 2.81, "onset_above_band_gap_eV": 0.45, "onset_of_direct_absorption_at_10_per_μm_eV": 3.19, "direct_absorption_at_589_nm_per_μm": 0, "efficiency_of_an_ideal_solar_cell_0.5_μm_thick_by_direct_absorption_percent": 5.8}, "ground_state": {"method": "r²SCAN+rVV10", "program": "dft", "energy_above_hull_meV_per_atom": 2, "magnetic_order": "none"}, "notes_on_the_results": {"notes": ["Every transition is moved up by 0.61 eV, which makes the least direct gap 2.41 eV, as in HSE06. The band gap in HSE06 is 2.37 eV, and without phonons nothing is absorbed between the two.", "The transition across r²SCAN+rVV10's least direct gap, at Γ, is forbidden or nearly so: its Kane energy 2|p|²/m is under 0.01 eV. The first transition at that point whose mean Kane energy is 1 eV or more lies 0.40 eV higher.", "Direct absorption that is under 1 per μm, but can still matter in a thick piece, begins at the least direct gap of 2.41 eV.", "Some polarisation reaches 1 per μm at 2.80 eV, and at 3.36 eV all of them do, a spread of 0.56 eV. By axis, it is first reached at 2.98 eV along a, 2.80 eV along b and 3.36 eV along c.", "Up to 9 eV, the mean ε₂, smoothed by 0.1 eV, has peaks of 9.1 at 3.7 eV, 6.3 at 5.4 eV and 6.5 at 6.4 eV.", "The mean index rises by 0.2192 from 656 to 486 nm, for an Abbe number of 7.4, which doesn't count, since the crystal absorbs at or near those wavelengths.", "Sunlight (AM1.5G) offers 7.9 mA/cm² above the band gap of 2.37 eV, of which a film 500 nm thick on a mirror, with no reflection at its front, absorbs 3.1. With only the radiative loss of a perfect absorber with that gap, a film's efficiency would be 5.8%.", "Spin–orbit coupling, which is left out, narrows the band gap by 0.08 eV, and may move the onsets by as much."]}, "run_times": {"this_property": ["HSE06 single point with band energies (6 atoms, 72 k-points, bands at 2 k-points): 13 s on 16 vCPUs (AMD EPYC).", "r²SCAN+rVV10 single point with independent-particle optics (6 atoms, 108 k-points, 74 bands, k·p interpolation between the k-points): 41 s on 4 vCPUs (Intel Xeon).", "r²SCAN+rVV10 single point with independent-particle optics (6 atoms, 108 k-points, 1 k-point for the optics, 22 empty bands): 15 s on 4 vCPUs (Intel Xeon).", "Together these used 7.2 vCPU-minutes."]}}